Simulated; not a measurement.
{"formula": "V6FePd", "space_group": "Pm-3", "property": "magnetocrystalline anisotropy and orbital moments", "method": {"name": "r²SCAN with spin–orbit coupling, by second variation with a local stand-in for r²SCAN's exchange–correlation kernel in the spins' response", "program": "dft", "known_error": "We haven't tested its orbital moments against measurements."}, "notes": ["In the calculated order, spins are opposed in all of the Fe–Fe pairs at 4.72 Å and in none at 6.67 Å. The real crystal's pattern can be another.", "Orbital moments are means over a site's atoms, within atomic spheres, in second variation, and positive where parallel to the atom's spin.", "The finest k-mesh has 216 points, with 121 empty bands and a smearing of 0.1 eV.", "The remaining notes are on the crystal's structure and ground state.", "r²SCAN puts the magnetic metals Cr, Fe and Co too low in energy beside many of their compounds, so one that has been made can seem unstable, most of all where that element is among its competing phases.", "r²SCAN can give a metal moments that are too large, or that the real one lacks, and can choose the wrong order."], "values": {"anisotropy_constant_MJ_per_m3": null, "orbital_moments_μB": {"spins along a": {"Fe": 0.031}}}, "structure": {"cell": {"a": 4.717}, "sites": [["V", "6f", 0.2436, 0, 0.5], ["Fe", "1a", 0, 0, 0], ["Pd", "1b", 0.5, 0.5, 0.5]], "relaxed_in": "r²SCAN", "starting_structure": "a guess, made by putting other elements into another crystal's structure, and relaxing or resizing it with learned potentials"}, "ground_state": {"method": "r²SCAN", "program": "dft", "energy_above_hull_meV_per_atom": 9, "magnetic_order": "antiferromagnetic"}, "notes_on_the_results": {"notes": ["Spin–orbit coupling is added to the collinear state by second variation. In r²SCAN the spin moments within atomic spheres are Fe ±1.96 μB.", "The crystal and its order are cubic, so to second order in the coupling no direction is favoured. The fourth-order constant that is left isn't calculated. In a metal it is usually some hundredths of a MJ/m³, but can be much more where an atom has a large orbital moment."]}, "run_times": {"this_property": ["r²SCAN single point with force-theorem magnetic anisotropy (16 atoms, 6×6×6 k-mesh, spin-polarised): 50 s on 16 vCPUs (AMD EPYC)."]}}